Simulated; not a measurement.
{"material": "amorphous SiO₂/largely crystalline HfO₂ with an oxide layer of 50% Ba and 50% V", "family": "dipole layers between amorphous silica and largely crystalline hafnia", "design": {"dopant": "Ba", "codopant": "V", "share": 50}, "added_cations_1e14_per_cm2": {"Ba": 3.63, "V": 3.63}, "method": "Learned potentials made this structure. NEP89 quenched the two films, and PET-MAD relaxed them, and then, with every mass set to 25 u, melted the middle of the stack at 5000 K, held it at 3200 K for 4.5 ps, cooled it to 1400 K in 9 ps and then to 100 K, and relaxed it. r²SCAN at 500 eV (PAW, Γ point, dipole correction) then relaxed it for up to 12 steps, towards 0.12 eV/Å. Atoms tagged 0 stayed where the potentials put them, and those tagged 2 moved as one body. The undoped stacks' and crystalline oxides' values were calculated beforehand in the DFT code, with the same PAW files. A threshold shift is the vacuum step of a blank, which is the same stack with a layer of HfO₂, less this stack's.", "check_against_measurements": "This method missed its check: for six elements, differences between mean shifts were 0.32 V off, where 0.25 was allowed and predicting no change gives 0.44. That supports a large change's direction, and not its size. The other quantities are unchecked. No measured shift was compared for Ba. No measured shift was compared for V.", "limits": "There is no silicon channel, gate metal or fixed charge, and the layer was put at the interface by hand. The potentials have no explicit long-range electrostatics. PET-MAD's energies favour large dipoles more than r²SCAN's do, so it probably exaggerates differences between layers. The slab's free faces can set its gap. The melt's height is fixed by an assumed volume for each oxide, which the added thickness mostly repeats.", "note": "This is one small glass. Its step scatters from glass to glass by 0.6 to 1.2 V, depending on the layer, so only the mean of many is a prediction. A state's shares are as the DFT code divides it among the atoms, and another division would give other shares.", "zero_of_the_shifts": "The blank only adds HfO₂ to HfO₂, which should shift nothing, yet its vacuum step lies 0.26 ± 0.05 V from that of the stack with no layer, for an unknown cause. So the zero of these shifts is unsure by about that much, and those from the blank were mostly more negative than the measured ones.", "threshold_shift_of_all_cells_V": {"mean": -0.621, "standard_error": 0.083, "cells": 127, "mean_from_the_stack_with_no_layer": -0.362}, "r2SCAN": {"vacuum_step_hafnia_less_silica_eV": -1.703, "slab_gap_eV": 1.961, "highest_filled_state_shares": {"Si": 0.04, "O": 0.94, "Hf": 0.0, "Ba": 0.01, "V": 0.0}, "lowest_empty_state_shares": {"Si": 0.0, "O": 0.27, "Hf": 0.03, "Ba": 0.0, "V": 0.7}, "threshold_shift_V": 0.177, "largest_force_left_eV_per_angstrom": 0.338, "dopants": {"Ba": {"effective_coordination_number": 4.82, "oxygen_bond_angstrom": 2.705, "share_of_its_oxygens_on_Si": 0.45, "share_of_its_oxygens_on_Hf": 0.55}, "V": {"effective_coordination_number": 3.77, "oxygen_bond_angstrom": 1.703, "share_of_its_oxygens_on_Si": 0.27, "share_of_its_oxygens_on_Hf": 0.47}}, "Si_O_Si_bridges": 42, "oxygens_on_one_Si": 12, "O_O_bonds": 0}, "structure_from_the_learned_potentials": {"cell_angstrom": [10.5, 10.5, 30.0], "elements": "Si Si O O Si O Si O Si Si O O O O O O Si O O Si O O Si O O O O O Si O O O O Si O O Si Si O O Si O Si Si O O Si Si O O O O O O Si O O O O O O O Si O O Si O Si Si O O Si O O O Hf Hf O Hf Hf O Hf Hf O O O O O O Hf O O O O O O O O O Hf Hf O O O Hf Hf O O O Hf O O O O Hf O Hf O O Hf Hf O Hf Hf Hf Hf O O O O O Hf O Hf O O O O O Hf O O O Hf Ba O O O O V O O Ba V O O V Ba O O O O O Ba V O", "tags": "1010111100011110001000011011000000011001111000111010100111000110000100011122122211121221221112212221211211121222212111221211212111222211212111221111111111111111111111", "positions_angstrom": [[1.583, 0.785, 11.762], [3.743, 7.962, 6.196], [0.543, 5.485, 12.079], [6.683, 7.696, 8.092], [10.064, 5.119, 10.826], [1.346, 7.987, 9.441], [8.14, 7.404, 14.22], [2.724, 5.632, 9.259], [7.82, 4.75, 7.25], [2.595, 2.684, 7.526], [5.491, 1.182, 6.363], [2.932, 9.479, 14.229], [9.921, 1.084, 16.16], [8.414, 8.998, 14.458], [6.142, 9.944, 10.515], [7.615, 5.301, 8.768], [2.109, 6.927, 8.506], [10.08, 1.79, 8.362], [6.319, 6.626, 10.554], [6.416, 6.373, 8.976], [4.412, 10.348, 8.325], [3.906, 3.559, 7.845], [4.159, 0.345, 6.788], [9.506, 6.579, 13.979], [7.203, 2.992, 14.359], [9.396, 4.462, 7.086], [10.445, 7.685, 19.176], [4.274, 7.746, 16.333], [6.806, 7.455, 6.48], [1.114, 6.364, 7.374], [6.284, 1.548, 8.859], [2.072, 2.208, 8.962], [2.573, 7.153, 5.344], [4.028, 4.717, 8.966], [5.128, 5.672, 8.313], [2.42, 2.183, 11.911], [10.214, 7.799, 9.533], [6.64, 1.864, 7.294], [7.368, 5.939, 6.224], [6.313, 5.034, 12.62], [6.884, 2.243, 15.779], [7.795, 2.95, 16.936], [0.512, 6.407, 13.414], [9.496, 8.738, 6.552], [3.752, 9.564, 5.896], [1.523, 3.654, 6.852], [1.866, 9.306, 13.078], [0.531, 2.282, 9.549], [4.188, 3.935, 10.421], [0.493, 5.216, 5.156], [0.0, 3.652, 10.239], [6.892, 3.44, 7.017], [4.293, 1.28, 10.475], [9.544, 8.254, 8.113], [1.056, 6.641, 5.782], [10.143, 6.156, 9.622], [9.565, 8.497, 10.774], [0.416, 1.108, 10.688], [3.296, 7.754, 7.761], [2.926, 1.389, 6.635], [8.011, 1.134, 6.896], [1.152, 7.866, 13.073], [3.909, 2.574, 11.287], [10.473, 7.84, 5.599], [5.292, 7.533, 5.864], [9.605, 1.288, 6.868], [10.063, 10.273, 6.486], [5.331, 0.406, 9.574], [0.107, 3.94, 6.148], [7.954, 8.522, 6.01], [10.096, 2.412, 5.76], [7.222, 6.098, 11.783], [5.824, 0.614, 19.1], [7.378, 7.408, 12.734], [1.931, 4.113, 23.026], [8.65, 0.612, 24.408], [10.09, 0.627, 20.614], [4.649, 7.618, 22.833], [3.404, 0.614, 24.418], [6.064, 2.364, 23.308], [2.833, 3.977, 20.349], [8.717, 10.1, 16.181], [1.866, 2.698, 19.251], [9.901, 4.116, 22.822], [5.519, 2.35, 21.248], [9.9, 0.615, 22.826], [4.7, 2.367, 24.784], [0.495, 1.068, 18.846], [4.649, 0.618, 22.83], [0.817, 5.864, 23.308], [7.112, 0.644, 15.524], [8.555, 5.259, 11.439], [8.365, 0.342, 18.079], [9.898, 7.615, 22.823], [1.93, 7.616, 23.028], [8.772, 9.548, 20.53], [9.948, 2.367, 24.782], [7.508, 9.365, 24.832], [7.507, 5.86, 24.837], [9.468, 2.21, 17.867], [6.064, 9.364, 23.31], [7.267, 7.596, 19.932], [5.289, 3.7, 18.774], [2.257, 2.364, 24.844], [4.641, 0.486, 20.777], [5.122, 7.63, 20.66], [5.775, 5.786, 21.208], [2.258, 9.365, 24.843], [0.1, 3.755, 18.862], [3.402, 7.614, 24.42], [7.179, 0.614, 23.016], [4.65, 4.122, 22.832], [1.929, 0.614, 23.03], [6.061, 9.483, 21.174], [0.817, 2.364, 23.312], [9.795, 6.136, 16.87], [4.658, 1.981, 17.94], [3.548, 9.19, 20.76], [9.949, 9.36, 24.782], [8.653, 7.61, 24.409], [9.811, 4.08, 20.676], [7.506, 2.362, 24.831], [7.209, 9.576, 19.267], [9.157, 7.311, 20.788], [0.816, 9.363, 23.311], [2.015, 8.03, 20.151], [7.18, 4.114, 23.018], [0.401, 5.992, 21.174], [7.116, 6.853, 15.3], [3.337, 1.328, 19.606], [7.176, 7.612, 23.024], [3.402, 4.114, 24.419], [9.948, 5.861, 24.779], [8.652, 4.111, 24.407], [0.799, 9.394, 21.177], [5.341, 8.435, 18.672], [4.699, 5.865, 24.794], [0.058, 8.833, 16.516], [2.256, 5.865, 24.839], [4.722, 4.121, 20.658], [8.513, 5.466, 20.274], [2.42, 8.6, 18.276], [4.701, 9.367, 24.789], [6.062, 5.862, 23.316], [6.814, 5.718, 17.576], [8.876, 2.252, 20.037], [4.175, 10.392, 16.932], [0.722, 2.342, 21.197], [0.207, 3.486, 16.314], [6.436, 3.306, 12.822], [7.323, 2.592, 11.702], [1.915, 5.337, 17.276], [8.334, 10.347, 11.577], [0.724, 5.086, 16.258], [3.453, 6.669, 20.162], [1.28, 5.643, 14.627], [9.855, 7.731, 17.529], [1.906, 1.032, 15.653], [2.815, 2.578, 17.488], [4.788, 2.721, 12.674], [0.845, 0.212, 13.156], [8.241, 8.361, 17.542], [5.331, 2.444, 16.126], [5.352, 9.005, 14.374], [3.993, 8.805, 17.552], [2.416, 9.879, 11.61]]}, "structure_after_r2SCAN": {"cell_angstrom": [10.5, 10.5, 30.0], "elements": "Si Si O O Si O Si O Si Si O O O O O O Si O O Si O O Si O O O O O Si O O O O Si O O Si Si O O Si O Si Si O O Si Si O O O O O O Si O O O O O O O Si O O Si O Si Si O O Si O O O Hf Hf O Hf Hf O Hf Hf O O O O O O Hf O O O O O O O O O Hf Hf O O O Hf Hf O O O Hf O O O O Hf O Hf O O Hf Hf O Hf Hf Hf Hf O O O O O Hf O Hf O O O O O Hf O O O Hf Ba O O O O V O O Ba V O O V Ba O O O O O Ba V O", "tags": "1010111100011110001000011011000000011001111000111010100111000110000100011122122211121221221112212221211211121222212111221211212111222211212111221111111111111111111111", "positions_angstrom": [[1.609, 0.788, 11.747], [3.743, 7.962, 6.196], [0.642, 5.533, 12.035], [6.683, 7.696, 8.092], [10.118, 5.148, 10.819], [1.357, 7.997, 9.434], [8.323, 7.508, 14.138], [2.723, 5.628, 9.26], [7.82, 4.75, 7.25], [2.595, 2.684, 7.526], [5.491, 1.182, 6.363], [3.106, 9.616, 14.164], [10.37, 1.056, 16.142], [8.707, 9.074, 14.34], [6.183, 9.919, 10.475], [7.615, 5.301, 8.768], [2.109, 6.927, 8.506], [10.08, 1.79, 8.362], [6.367, 6.626, 10.555], [6.416, 6.373, 8.976], [4.412, 10.348, 8.325], [3.906, 3.559, 7.845], [4.159, 0.345, 6.788], [9.634, 6.59, 13.948], [7.334, 3.037, 14.31], [9.396, 4.462, 7.086], [10.722, 7.76, 19.111], [4.546, 7.735, 16.408], [6.806, 7.455, 6.48], [1.114, 6.364, 7.374], [6.284, 1.548, 8.859], [2.072, 2.208, 8.962], [2.573, 7.153, 5.344], [4.028, 4.717, 8.966], [5.128, 5.672, 8.313], [2.468, 2.178, 11.922], [10.227, 7.815, 9.529], [6.64, 1.864, 7.294], [7.368, 5.939, 6.224], [6.383, 5.085, 12.643], [7.18, 2.24, 15.736], [8.131, 2.944, 16.85], [0.641, 6.432, 13.387], [9.496, 8.738, 6.552], [3.752, 9.564, 5.896], [1.523, 3.654, 6.852], [1.982, 9.352, 13.08], [0.535, 2.294, 9.544], [4.206, 3.934, 10.421], [0.493, 5.216, 5.156], [0.03, 3.672, 10.232], [6.892, 3.44, 7.017], [4.348, 1.271, 10.512], [9.544, 8.254, 8.113], [1.056, 6.641, 5.782], [10.151, 6.174, 9.606], [9.601, 8.511, 10.781], [0.424, 1.136, 10.704], [3.296, 7.754, 7.761], [2.926, 1.389, 6.635], [8.011, 1.134, 6.896], [1.309, 7.891, 13.118], [3.958, 2.578, 11.299], [10.473, 7.84, 5.599], [5.292, 7.533, 5.864], [9.605, 1.288, 6.868], [10.063, 10.273, 6.486], [5.349, 0.392, 9.568], [0.107, 3.94, 6.148], [7.954, 8.522, 6.01], [10.096, 2.412, 5.76], [7.296, 6.135, 11.779], [6.132, 0.664, 19.098], [7.506, 7.464, 12.688], [2.357, 4.207, 23.033], [9.076, 0.706, 24.415], [10.5, 0.616, 20.642], [5.075, 7.712, 22.839], [3.83, 0.708, 24.424], [6.491, 2.458, 23.314], [3.183, 4.002, 20.359], [9.095, 10.12, 16.093], [2.184, 2.766, 19.254], [10.327, 4.21, 22.828], [5.854, 2.433, 21.241], [10.326, 0.709, 22.832], [5.126, 2.461, 24.791], [0.804, 1.122, 18.867], [5.076, 0.712, 22.836], [1.243, 5.958, 23.314], [7.495, 0.673, 15.427], [8.62, 5.27, 11.456], [8.679, 0.398, 17.978], [10.325, 7.709, 22.829], [2.356, 7.71, 23.034], [9.117, 9.655, 20.504], [10.374, 2.461, 24.789], [7.934, 9.459, 24.838], [7.933, 5.954, 24.843], [9.814, 2.199, 17.791], [6.491, 9.458, 23.316], [7.667, 7.673, 19.893], [5.604, 3.753, 18.763], [2.683, 2.458, 24.85], [4.962, 0.52, 20.791], [5.543, 7.692, 20.674], [6.21, 5.847, 21.227], [2.684, 9.459, 24.849], [0.356, 3.781, 18.902], [3.828, 7.708, 24.426], [7.605, 0.708, 23.023], [5.076, 4.216, 22.839], [2.356, 0.708, 23.036], [6.455, 9.577, 21.17], [1.243, 2.458, 23.318], [9.948, 6.096, 16.894], [4.964, 2.019, 17.984], [3.924, 9.177, 20.831], [10.375, 9.454, 24.789], [9.08, 7.704, 24.415], [9.989, 3.906, 20.702], [7.932, 2.456, 24.838], [7.557, 9.653, 19.233], [9.582, 7.438, 20.825], [1.242, 9.457, 23.317], [2.37, 7.886, 20.29], [7.606, 4.208, 23.024], [1.037, 6.376, 21.143], [7.295, 7.043, 15.254], [3.637, 1.362, 19.624], [7.602, 7.706, 23.031], [3.828, 4.208, 24.425], [10.374, 5.955, 24.786], [9.079, 4.205, 24.414], [1.169, 9.445, 21.176], [5.676, 8.513, 18.672], [5.125, 5.959, 24.8], [0.336, 8.732, 16.425], [2.682, 5.959, 24.845], [5.073, 4.223, 20.665], [8.987, 5.578, 20.594], [2.736, 8.505, 18.385], [5.127, 9.461, 24.795], [6.488, 5.956, 23.322], [6.818, 5.935, 17.433], [9.128, 2.219, 20.105], [4.383, 10.391, 16.952], [1.048, 2.431, 21.201], [0.499, 3.495, 16.327], [6.495, 3.354, 12.815], [7.335, 2.651, 11.655], [2.128, 5.441, 17.204], [8.348, 10.35, 11.572], [0.898, 5.136, 16.249], [3.939, 6.638, 20.156], [1.401, 5.638, 14.588], [10.089, 7.726, 17.5], [2.315, 1.442, 15.378], [3.128, 2.66, 17.494], [4.837, 2.755, 12.691], [0.93, 0.231, 13.171], [8.508, 8.438, 17.475], [5.626, 2.344, 16.136], [5.534, 9.134, 14.506], [4.245, 8.819, 17.619], [2.429, 9.886, 11.56]]}, "run_times": ["melt and quench of 2 cells with the learned potential PET-MAD, 64 runs (166 atoms): 2,913 to 5,235 s each on 4 vCPUs (AMD EPYC, Intel Xeon).", "r²SCAN relaxation, 128 runs (166 atoms): 122 to 1,188 s each on 16 vCPUs (AMD EPYC, Intel Xeon).", "HSE06 single point, 4 runs (166 atoms): 581 to 1,053 s each on 16 vCPUs (AMD EPYC)."]}